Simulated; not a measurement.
{"formula": "SnReF6", "space_group": "Fm-3m", "property": "Bader charges", "method": {"name": "r²SCAN, with Bader's analysis of the density", "program": "our DFT code", "known_error": "In our tests on over 100 crystals, our DFT code's and VASP's mean charges of an element differed by 0.01 e in the median, and by about 0.3 e at most, in perchlorates, where our DFT code's match a calculation with all the electrons."}, "notes": ["A Bader charge is not an oxidation state: in a salt it's usually smaller, and in an alloy it also counts how the atoms share the space.", "Our own script averages the atoms' charges, and gives any maximum of the density on a bond between two like atoms of a non-metal or metalloid to those atoms.", "The values leave out spin–orbit coupling.", "The remaining notes are on the crystal's structure and ground state.", "With spin–orbit coupling a gap in r²SCAN is usually too narrow, so it needn't be nearer the real one than the gap without.", "The magnetic orders were compared without spin–orbit coupling, which is strong on Re, and can change which is lowest.", "r²SCAN can choose the wrong magnetic order, or give one to a crystal that really has none."], "caution": "The crystal's structure or ground state is in some doubt; see the notes after the results.", "values": {"mean_charges_e": {"Sn": 1.78, "Re": 2.56, "F": -0.72}, "mean_basin_volumes_Å3": {"Sn": 20.3, "Re": 11.8, "F": 16.8}}, "structure": {"cell": {"a": 8.679}, "sites": [["Sn", "4a", 0, 0, 0], ["Re", "4b", 0.5, 0.5, 0.5], ["F", "24e", 0.2739, 0, 0]], "relaxed_in": "r²SCAN", "starting_structure": "a calculated one, made by putting other elements into a structure from the Materials Project or the Crystallography Open Database and relaxing it with the learned potential PET-OMat"}, "ground_state": {"method": "r²SCAN", "program": "our DFT code", "energy_above_hull_meV_per_atom": 68, "magnetic_order": "antiferromagnetic"}, "notes_on_the_results": {"notes": ["The basins leave out 19% of the cell, where the density is under 0.001 electrons per bohr³.", "The remaining notes are on the crystal's structure and ground state.", "Another structure of this formula, one built by analogy with a form of MnSnF₆, in space group R-3, lies 14 meV per atom below the crystal.", "Without a U, the gap in r²SCAN of a compound with moments on an open d shell can be several times too narrow."]}, "run_times": {"this_property": ["Our DFT code, r²SCAN single point with Bader charges (16 atoms, 108 k-points, spin-polarised): 21 s on 4 vCPUs (AMD EPYC)."]}}